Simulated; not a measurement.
{"formula": "InWO4", "space_group": "Cmmm", "property": "magnetic ground state among collinear orders", "method": {"name": "r²SCAN+U (U = 3 eV on W)", "program": "dft", "known_error": "On oxides and halides with a U in our tests, it told rightly whether a magnet has a net moment or is an antiferromagnet in 158 of 184, missed measured ordered moments by 0.3 μB on average, and gave an order to 10 of 11 that really have none."}, "notes": ["The moments are spins alone, and a site's is that within a sphere whose radius is about 0.4 of its atom's shortest bond. That holds only a third to three quarters of a 4d or 5d ion's spin.", "The values with spin–orbit coupling rest on a further run, with no atom moved and the spins started along c. All the others leave it out.", "The gap in r²SCAN+U may be too narrow, but a U on Mo or W can also open a gap in a crystal that is really a metal.", "The magnetic orders were compared without spin–orbit coupling, which is strong on W, and can change which is lowest.", "A U can give moments to a compound with one d electron that really has none, as it does the metal SrVO₃, and VO₂, whose ions really pair."], "caution": "Some of these results are doubtful; see the notes after them.", "structure": {"cell": {"a": 6.641, "b": 6.765, "c": 3.235}, "sites": [["In", "2a", 0, 0, 0], ["W", "2c", 0.5, 0, 0.5], ["O", "4h", 0.2141, 0, 0.5], ["O", "4i", 0, 0.318, 0]], "relaxed_in": "r²SCAN+U (U = 3 eV on W)", "starting_structure": "a calculated one, made by putting other elements into a structure from the Materials Project or the Crystallography Open Database and relaxing it with the learned potential PET-OMat"}, "values": {"magnetic_order": "ferromagnetic", "kind_of_order_is_decided_in_this_method": false, "net_moment_μB_per_formula_unit": 1.0, "magnetisation_T": 0.16, "site_moments_μB": {"W": 0.45}, "with_spin_orbit": {"sizes_of_spin_moments_μB": {"W": 0.44}, "net_spin_moment_μB_per_formula_unit": 0.99}, "without_it_on_the_same_k_points": {"sizes_of_spin_moments_μB": {"W": 0.45}, "net_spin_moment_μB_per_formula_unit": 1.0}, "list_of_orders": [{"order": "spins opposed in none of the W–W pairs at 3.23 Å, all at 4.74 Å and none at 6.76 Å", "energy_meV_per_magnetic_atom": -0.1}, {"order": "spins opposed in none of the W–W pairs at 3.23 Å, 3/4 at 4.74 Å and half at 6.76 Å", "energy_meV_per_magnetic_atom": -0.1}, {"order": "spins opposed in none of the W–W pairs at 3.23 Å, half at 4.74 Å and none at 6.76 Å", "energy_meV_per_magnetic_atom": -0.1}, {"order": "spins opposed in none of the W–W pairs at 3.23 Å, half at 4.74 Å and all at 6.76 Å", "energy_meV_per_magnetic_atom": 0.0}, {"order": "parallel spins", "energy_meV_per_magnetic_atom": 0}, {"order": "spins opposed in all of the W–W pairs at 3.23 Å, all at 4.74 Å and none at 6.76 Å", "energy_meV_per_magnetic_atom": 23}]}, "ground_state": {"method": "r²SCAN+U", "program": "dft", "energy_above_hull_meV_per_atom": 0}, "notes_on_the_results": {"notes": ["By their coarse meshes of k-points, the list's energies can be several meV off.", "Two compounds that might be among its lowest competing phases, W₈O₂₁ (from the Materials Project, space group Pbam, with 116 atoms in its primitive cell) and W₂₅O₇₃ (from the Materials Project, space group P2/c, with 196 atoms in its primitive cell), went uncalculated, so the energy above the hull may be too low.", "The magnetic order is undecided, since the lowest states are too close to rank with confidence. One of them has opposed spins and no net moment, and the values are for another.", "No state is clearly lower than this one, of those found from 13 collinear starts. The list's distances and energies, per W, are from rougher runs with fewer k-points, on the structure relaxed from parallel spins. With the full k-points, and relaxed only where that promised a gain, the best other state lies 0.2 meV per W lower. That is so slight that parallel spins are shown by convention. The gap depends on the order: in r²SCAN+U and on the same k-points, another state, with opposed spins and no net moment, has a gap that is 0.12 eV wider. In the rougher runs, an opposed order at −0.1 meV per W has a gap in r²SCAN+U that is 0.22 eV wider than parallel spins'. The list leaves out further states, from +5.3 up.", "The electrons with a U may settle in several states, and this is the lowest that a search found in this cell.", "A U works against bonds between atoms of Mo or W, and favours moments in their place: in our tests with r²SCAN, it removed the pairs of MoO₂'s measured structure, and took the real La₂Mo₂O₇ from 9 to 67 meV per atom above the hull. Here such atoms have moments and lie near enough to bond, so those moments, the structure and any gap may be false, and the crystal may seem more stable than it is."]}}